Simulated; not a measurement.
{"formula": "MgTiW(PO4)3", "space_group": "Cc", "property": "effective masses", "method": {"name": "r²SCAN+U without spin–orbit coupling or phonons, as the bare bands' conductivity masses, averaged over each edge's carriers at 300 K", "program": "The DFT code and BoltzTraP2 26.3.1"}, "notes": ["A carrier's mass is the harmonic mean over directions.", "The distance to the next band is the least at one k-point, among the states within 0.1 eV of the edge.", "A density-of-states mass is that of one band with both spins which would hold as many carriers.", "Spin–orbit coupling on its heavy atoms can change the masses markedly.", "The moments are held in their order, which a real crystal may have lost at 300 K. Another order, even of nearly the same energy, can halve or double a heavy mass.", "Values are capped at 50 mₑ. A heavier mass is only rough, and the interpolation's noise can make it far too light.", "These masses can depend strongly on the U, and with the same U two codes differed by a quarter in one of our tests. Real carriers in such a crystal may hop as small polarons, which are left out.", "Coordinates of k are in the reciprocal axes of the conventional cell.", "The remaining notes are on the crystal's structure and ground state.", "The gap in r²SCAN+U may be too narrow, but a U on Mo or W can also open a gap in a crystal that is really a metal.", "The magnetic orders were compared without spin–orbit coupling, which is strong on W, and can change which is lowest.", "r²SCAN+U can choose the wrong magnetic order, or give one to a crystal that really has none.", "A U can give moments to a compound with one d electron that really has none, as it does the metal SrVO₃, and VO₂, whose ions really pair.", "With a U, an order of the d orbitals can distort a crystal far more than it really does."], "caution": "Some of these results are doubtful; see the notes after them.", "structure": {"cell": {"a": 14.649, "b": 8.663, "c": 8.592, "beta": 124.04}, "sites": [["Mg", "4a", 0, 0.2499, 0], ["Ti", "4a", 0.1433, 0.2502, 0.8672], ["W", "4a", 0.3556, 0.248, 0.6494], ["P", "4a", 0.0991, 0.3971, 0.4637], ["P", "4a", 0.2466, 0.0476, 0.258], ["P", "4a", 0.3957, 0.3977, 0.0578], ["O", "4a", 0.0126, 0.3264, 0.2654], ["O", "4a", 0.0805, 0.4277, 0.9484], ["O", "4a", 0.0867, 0.3374, 0.6152], ["O", "4a", 0.1564, 0.1508, 0.102], ["O", "4a", 0.1942, 0.0504, 0.8323], ["O", "4a", 0.2089, 0.3483, 0.4952], ["O", "4a", 0.2837, 0.3602, 0.018], ["O", "4a", 0.3036, 0.0518, 0.6877], ["O", "4a", 0.3415, 0.151, 0.4122], ["O", "4a", 0.4067, 0.3463, 0.9003], ["O", "4a", 0.4164, 0.4233, 0.5712], ["O", "4a", 0.4821, 0.3271, 0.2505]], "relaxed_in": "r²SCAN+U (U = 1.4 eV on Ti and 3 eV on W)", "starting_structure": "a calculated one from the Alexandria database"}, "values": {"electron_mass_mₑ": 9.1, "electron_masses_by_direction_mₑ": {"at 2° from the normal to the bc plane": 3.4, "along b": 30, "at 2° from c": "over 50"}, "electron_density_of_states_mass_mₑ": 7.8, "effective_density_of_conduction_states_at_300_K_per_cm3": 5.5e+20, "conduction_bottom_at": "near k = (0, 0.46, 0)", "distance_to_the_next_conduction_band_of_its_spin_eV": 0.0, "distance_to_the_conduction_bottom_of_the_other_spin_eV": 0.84, "hole_mass_mₑ": 44, "hole_masses_by_direction_mₑ": {"at 6° from c": 28, "at 6° from the normal to the bc plane": "over 50", "along b": "over 50"}, "hole_density_of_states_mass_mₑ": 12, "effective_density_of_valence_states_at_300_K_per_cm3": 1e+21, "valence_top_at": "Γ", "distance_to_the_next_valence_band_of_its_spin_eV": 0.0, "distance_to_the_valence_top_of_the_other_spin_eV": 0.85}, "ground_state": {"method": "r²SCAN+U", "program": "dft", "energy_above_hull_meV_per_atom": 35, "magnetic_order": "ferrimagnetic", "kind_of_order_is_decided_in_this_method": false}, "notes_on_the_results": {"notes": ["Electrons, whose edge lies at a point near k = (0, 0.46, 0): 3.42 mₑ at 2° from the normal to the bc plane, 30.3 along b and 250 at 2° from c, with a harmonic mean of 9.10. Their density-of-states mass, that of one band with both spins which would hold as many carriers as all their valleys do, is 7.85 mₑ. At the edge's own wavevector, the next band of its spin lies 0.21 eV higher. Among the states within 0.1 eV of the edge, that vertical distance falls to zero. The other spin's edge lies about 0.84 eV higher.", "Holes, whose edge lies at Γ: 28.2 mₑ at 6° from c, 52 at 6° from the normal to the bc plane and 76 along b, with a harmonic mean of 44.2. Their density-of-states mass, that of one band with both spins which would hold as many carriers as all their valleys do, is 11.7 mₑ. At the edge's own wavevector, the next band of its spin lies 0.12 eV lower. Among the states within 0.1 eV of the edge, that vertical distance falls to zero. The other spin's edge lies about 0.85 eV lower.", "HSE06 puts the valence top at zone-boundary point k = (1, 0, 0), so the holes' masses may differ from these.", "The remaining notes are on the crystal's structure and ground state.", "The crystal's relaxation began in space group R3c with 36 atoms in the primitive cell, and didn't keep that symmetry.", "The lowest calculated mixture of competing phases rests on the fitted energy of W, with which that metal's compounds are usually off by 0.1 eV for each of its atoms, and seldom by over 0.3. Alloys and other metal-rich compounds of W are left out in r²SCAN+U, and one of them might lower the mixture.", "The magnetic order is undecided, since the lowest states are too close to rank with confidence.", "The gap depends on the order: in r²SCAN+U and on the same k-points, another state, with opposed spins and no net moment, has a gap that is 0.07 eV wider."], "on_the_method": {"known_error": "We have no test on magnets or on bands as narrow as its electrons' and holes', whose masses depend strongly on the functional and the U, and whose real carriers often hop as small polarons."}}, "run_times": {"this_property": ["r²SCAN+U single point with band energies, 6 runs (36 atoms, 128 k-points, spin-polarised): from 66 s (bands at 2 k-points) to 6.9 min (bands at 320 k-points) on 16 vCPUs (AMD EPYC), summing to 23 min.", "BoltzTraP2, band interpolation and Boltzmann transport (36 atoms, 4 bands, 531 irreducible k-points): 4 s on 4 vCPUs (Intel Xeon).", "Together these used 6.2 vCPU-hours."]}}